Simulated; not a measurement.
{"title": "Selective deposition: binding and first reactions of AsH₃ [arsine] on Si(100)-(2×1), with one H on each dimer atom", "notation": "A star marks what is bound to the surface.", "series": [{"series": "Selective deposition: AsH₃ [arsine] on each surface", "what_changes": "the surface"}, {"series": "Selective deposition: each precursor on Si(100)-(2×1), with one H on each dimer atom", "what_changes": "the precursor"}], "method": {"slab": "The slab was cut from the bulk crystal, with 7 atomic layers and an H-capped back. The lowest 2 layers and their H are held. For this record DFT relaxed all but the 32 held atoms of the slab's 80 (Si₅₆H₂₄), in a periodic cell of 10.87 by 10.87 Å at 90° (1.18 nm²) that is 27.5 Å high.", "dft": "Plane-wave PAW DFT in our DFT code, with a cutoff of 510 eV (around which the plane waves fade out), a 2×2 mesh of k-points shifted from Γ by 0.5 and 0.5 of a step, Gaussian smearing of 0.01 eV and a dipole correction. Each gas is one molecule in a box, at the same cutoff. Structures were converged on r²SCAN+rVV10's own forces, to 0.03 eV/Å unless a doubt says otherwise, by our optimiser, in which a learned potential only chooses the next point. Each energy is then a single point with a search for lower electronic states, magnetic ones included. The values in HSE06-D3(BJ), optB88-vdW, rev-vdW-DF2 and ωB97M-V are such single points on r²SCAN+rVV10's structures, and not those methods' own minima or saddles. VASP 6.6.1 repeated r²SCAN+rVV10's single points, with its own PAW datasets and a cutoff of 600 eV.", "search_for_poses": "Poses of the whole molecule were proposed by the learned potential PET-MAD-S 1.6.0 and another learned potential, from 208 starts and by brief heating. DFT relaxed 6 of the lowest. The bound state is the lowest that stayed whole, of those and of the reactions' own starts, and a lower one may exist.", "search_for_reactions": "The sorts of reaction were chosen by rule, from the molecule's groups and the face's sites. Each was searched with the potential PET-MAD (PET-MAD-S 1.6, learned from r²SCAN without spin), with D3(BJ) added, from many docked starts at a few sites of each kind and from the lowest poses, by climbing from half-made bonds and by driving them. A second search with a learned potential proposed further paths. DFT followed the likeliest paths of the likeliest sorts, going by their tops and by how firmly their products are held. A product is its own path's, and a lower one may lie at another site. A saddle has a negative curvature in DFT, and was followed down on both sides. No barrier was searched for between the gas, the bound state and a path's own start. A lower path, or another reaction altogether, may exist.", "warnings": "The optimiser's points go through the program's interface for dynamics, which can warn of a trajectory's energy whenever the search jumps to an unrelated structure. A real change of electronic state at a given structure shows against its single point, and is then listed as a doubt.", "states": "All of these are r²SCAN+rVV10's, unless a key names another method. An atom's number is its place in the cell, and a bonded neighbour is any atom within about 1.3 times the sum of the covalent radii, which at a saddle can be a mere contact. Energies count from the surface before the step, with any arriving gas far away. An imaginary wavenumber is from DFT's curvature along a direction that the optimiser's model gave, so its size is a lower limit. Bader's charges are left out where their basins were doubtful, and on a slab with covalent bonds between like atoms, where their signs can mislead. Löwdin's are on another scale, and are too positive by the electrons that their orbitals miss, as their mean shows. A slab's gap and edges are those of the whole thin slab at its k-points, surface states and underside included, so they aren't the material's own. Those points omit Γ, so they can overstate even the slab's gap, and serve only to compare states. Where a molecule has no bound empty level, its LUMO is a state of its box. The dipole is the whole cell's, and is positive where its positive end is on top. Lists of vibrations hold the other atoms still, and so can give a smaller imaginary one. Positions are those of the molecule and the atoms that hold it, with the vacuum along +z."}, "known_errors": ["This method's transition states missed our check against measurements: r²SCAN+rVV10 put 18 of 19, mostly of small molecules on silicon and metals, lower against the gas than experiments do, and was off by 0.38 eV on average (76% of their mean size, or 3.7 decades in a rate at 250 °C), and rev-vdW-DF2 by 0.30 eV (59%). A second check judged r²SCAN+rVV10's mean errors by pass marks that we fixed beforehand. Its measurements are mostly of small molecules, and its desorptions mostly of weakly bound ones, near 200 K. The 55 free-energy barriers to desorption from metals were 22% off, mostly too high, which passes, but is no better than guessing one value for all (rev-vdW-DF2 was 30% off, mostly too low, and misses). Without Au and Ag r²SCAN+rVV10's error is 32%, which would miss. The 31 on bare oxides and graphite were 18% off, which passes (rev-vdW-DF2 was 29% off, and misses). The 20 prefactors of desorption were 1.5 decades off, mostly too high, which only just passes, but is no better than guessing one value for all. The 16 free-energy barriers to a first reaction on metals were 26% off, mostly too low, which misses (rev-vdW-DF2 was 26% off, mostly too low, and misses). The 14 free-energy barriers to a layer's decomposition on metals were 51% off, mostly too high, which misses, and is no better than guessing one value for all (rev-vdW-DF2 was 50% off, and misses). The worst was four times too high, in a perfect layer that left its fragments no free site, and 3 more layers gave no value. The 10 chances that a precursor reacts at a collision were 4.2 decades off, too high in 8, which misses, and is no better than guessing one value for all (rev-vdW-DF2 was 4.0 decades off, too high in 8, and misses). About half of those references are our estimates from the dose that saturates a face, whereas the calculation is for its best site. The 12 chances that H₂ or CH₄ reacts at a collision with a metal were 1.6 decades off, too high in 12, which passes (rev-vdW-DF2 was 1.0 decades off, too high in 10, and passes). The 43 full layers' densities were 27% off, which misses. On metals the outcome was right for 42 of 43 molecules that react on heating, and 18 of 27 that leave whole, which misses. Another 5 of its slowest cases hadn't ended. No rate was checked for a precursor of Mo, Ru or Hf, on a native oxide, or for any precursor on a layer.", "In r²SCAN+rVV10, 39 bound states moved by 0.02 eV on average (1% of the binding), and by 0.2 eV at most. The tops of 34 fastest reactions moved by 0.11 eV (11% of the barrier): four were lower by 0.1 to 0.5 eV, and three were higher, the worst by 0.8 and 1.2 eV. Once a slower reaction's top fell by 0.5 eV, which made it the fastest. Both searches share their potentials and their rules for sites, so they can miss the same path.", "Outside the rates, energies are electronic ones, extrapolated to no smearing, with no zero-point, thermal or entropy terms and no spin–orbit coupling. They hold for this slab and coverage, and the slab's size wasn't varied for this case.", "The face is one ideal slab, without steps, defects or impurities other than any that its description names, and it carries one such molecule in each cell.", "These are calculated steps on ideal slabs, and no forecast of whether or where a film grows, even where the methods agree. A rule that we built on such steps called 22 of 50 published cases of selective deposition rightly (44%), where always saying “no selectivity” gets 25.", "Our H-terminated Si(100) is taken to keep all its H, but a dimer's loss of H₂ costs only 2.2 eV on average in r²SCAN+rVV10. So a hot face has some bare dimers, whose reactions are left out, and can outweigh those that are given."], "doubts": ["This is the flat monohydride, whereas a wafer that was last cleaned in HF is rougher and richer in H."], "binding": {"value": {"quantity": "adsorption energy, which is negative where it binds. With its sign turned it's the barrier to desorption, if none lies in the way of adsorption", "eV": {"r²SCAN+rVV10": -0.2, "HSE06-D3(BJ)": -0.33, "optB88-vdW": -0.26, "rev-vdW-DF2": -0.2, "ωB97M-V": -0.28, "r²SCAN+rVV10 in VASP": -0.21}, "agreement": "The slab's 5 methods with dispersion agree on the sign, and span 0.13 eV, or 65% of r²SCAN+rVV10's value."}, "relaxed_poses_above_the_lowest_in_r²SCAN+rVV10_eV": "0.00, 0.01, 0.02, 0.02, 0.02, 0.08. These are the relaxations' own energies, before any search for a lower magnetic state.", "held_by": "no bond or hydrogen bond, going by distances", "shortest_distances_Å": {"its As to the face's H": 2.92}, "states": {"the surface alone": {"bonded_neighbours_Å": {"H73": "Si49 1.49", "H78": "Si54 1.49"}, "loewdin_charges_e": {"H73": -0.04, "H78": -0.04, "mean of all atoms": 0.04}, "gap_eV": {"r²SCAN+rVV10": 1.69, "HSE06-D3(BJ)": 2.12}, "band_edges_from_the_vacuum_eV": {"r²SCAN+rVV10": {"highest_filled": -5.24, "lowest_empty": -3.56}, "HSE06-D3(BJ)": {"highest_filled": -5.49, "lowest_empty": -3.37}}, "dipole_e_Å": 0.04}, "the free molecule": {"bonded_neighbours_Å": {"As81": "H83 1.52, H84 1.52, H82 1.52"}, "loewdin_charges_e": {"As81": 0.09, "mean of all atoms": 0.04}, "homo_lumo_gap_eV": {"r²SCAN+rVV10": 6.8, "HSE06-D3(BJ)": 6.86}}, "the bound molecule": {"bonded_neighbours_Å": {"H73": "Si49 1.49", "H78": "Si54 1.49", "As81": "H82 1.52, H84 1.52, H83 1.52"}, "loewdin_charges_e": {"H73": -0.06, "H78": -0.06, "As81": 0.08, "mean of all atoms": 0.04}, "gap_eV": {"r²SCAN+rVV10": 1.69, "HSE06-D3(BJ)": 2.12}, "dipole_e_Å": 0.07}}, "vibrations": {"method": "r²SCAN+rVV10, harmonic, with imaginary wavenumbers written as negative", "moving_atoms": "H3As", "zero_point_energy_less_the_reactants_eV": 0.03, "wavenumbers_per_cm": [2199, 2190, 2174, 1011, 1010, 919, 191, 155, 142, 38, 37, 31]}, "positions_Å": "Si49 3.25 4.92 14.95; Si54 -0.52 8.69 14.95; H73 2.93 5.29 16.36; H78 -0.15 8.37 16.36; As81 0.20 5.65 17.34; H82 1.19 6.63 17.93; H83 -0.90 6.10 18.28; H84 0.65 4.55 18.29"}, "reactions": [{"sort": "scission of its As–H bond", "equation": "AsH₃ → AsH₂* + H*, opening one of the face's Si–Si bonds", "reacting_bonds": {"where_the_path's_search_began": "with the molecule's As brought to a SiH bonded to three Si, and its H to a SiH bonded to three Si, across the bond between those", "bonds_to_form": ["As81–Si49", "H82–Si52"], "bonds_to_break": ["As81–H82", "Si49–Si52"]}, "outcome": "Two saddles were found on the path.", "values": [{"quantity": "barrier, from the bound molecule to the highest saddle", "eV": {"r²SCAN+rVV10": 1.78, "HSE06-D3(BJ)": 1.7, "optB88-vdW": 1.74, "rev-vdW-DF2": 1.71, "ωB97M-V": 1.99, "r²SCAN+rVV10 in VASP": 1.78}, "agreement": "The slab's 5 methods with dispersion span 0.29 eV, or 16% of r²SCAN+rVV10's value."}, {"quantity": "energy of the highest saddle, from the reactants apart", "eV": {"r²SCAN+rVV10": 1.58, "HSE06-D3(BJ)": 1.37, "optB88-vdW": 1.47, "rev-vdW-DF2": 1.51, "ωB97M-V": 1.71, "r²SCAN+rVV10 in VASP": 1.57}, "agreement": "The slab's 5 methods with dispersion agree on the sign, and span 0.34 eV, or 22% of r²SCAN+rVV10's value."}, {"quantity": "reaction energy with all the products on the surface, from the reactants apart", "eV": {"r²SCAN+rVV10": -0.45, "HSE06-D3(BJ)": -0.57, "optB88-vdW": -0.55, "rev-vdW-DF2": -0.43, "ωB97M-V": -0.53, "r²SCAN+rVV10 in VASP": -0.47}, "agreement": "The slab's 5 methods with dispersion agree on the sign, and span 0.14 eV, or 31% of r²SCAN+rVV10's value."}], "states": [{"state": "the path's start", "is": "a minimum", "energy_eV": -0.16, "lengths_Å": {"As81–Si49": 3.97, "H82–Si52": 4.1, "As81–H82": 1.52, "Si49–Si52": 2.41}, "bonded_neighbours_Å": {"Si49": "H73 1.49, Si41 2.35, Si48 2.36, Si52 2.41", "Si52": "H76 1.49, Si44 2.35, Si43 2.36, Si49 2.41", "As81": "H82 1.52, H84 1.52, H83 1.52", "H82": "As81 1.52"}, "loewdin_charges_e": {"Si49": 0.15, "Si52": 0.15, "As81": 0.08, "H82": 0.03, "mean of all atoms": 0.04}, "gap_eV": {"r²SCAN+rVV10": 1.69, "HSE06-D3(BJ)": 2.12}, "dipole_e_Å": 0.1}, {"state": "saddle 1", "is": "a saddle", "energy_eV": 1.46, "lengths_Å": {"As81–Si49": 2.42, "H82–Si52": 3.19, "As81–H82": 1.49, "Si49–Si52": 3.23}, "angles_deg": {"H82–As81–Si49": 115, "Si52–Si49–As81": 69, "As81–H82–Si52": 79, "Si49–Si52–H82": 63}, "imaginary_wavenumber_per_cm": 79, "bonded_neighbours_Å": {"Si49": "H73 1.52, Si48 2.33, Si41 2.34, As81 2.42", "Si52": "H76 1.51, Si44 2.34, Si43 2.34", "As81": "H84 1.49, H82 1.49, H83 1.54, Si49 2.42", "H82": "As81 1.49"}, "loewdin_charges_e": {"Si49": 0.24, "Si52": -0.18, "As81": 0.43, "H82": 0.07, "mean of all atoms": 0.04}, "gap_eV": {"r²SCAN+rVV10": 1.45, "HSE06-D3(BJ)": 1.83}, "dipole_e_Å": 0.51}, {"state": "intermediate 1", "is": "a minimum", "energy_eV": 1.42, "lengths_Å": {"As81–Si49": 2.38, "H82–Si52": 3.1, "As81–H82": 1.49, "Si49–Si52": 3.65}, "other_bonds_since_the_reactants": "Si52–As81 formed"}, {"state": "saddle 2", "is": "a saddle", "energy_eV": 1.58, "lengths_Å": {"As81–Si49": 2.39, "H82–Si52": 2.48, "As81–H82": 1.52, "Si49–Si52": 3.73}, "angles_deg": {"H82–As81–Si49": 109, "Si52–Si49–As81": 62, "As81–H82–Si52": 111, "Si49–Si52–H82": 59}, "imaginary_wavenumber_per_cm": 643, "bonded_neighbours_Å": {"Si49": "H73 1.50, Si48 2.34, Si41 2.34, As81 2.39", "Si52": "H76 1.51, Si44 2.34, Si43 2.34", "As81": "H84 1.49, H82 1.52, H83 1.54, Si49 2.39", "H82": "As81 1.52"}, "loewdin_charges_e": {"Si49": 0.22, "Si52": -0.21, "As81": 0.41, "H82": 0.08, "mean of all atoms": 0.04}, "gap_eV": {"r²SCAN+rVV10": 1.41, "HSE06-D3(BJ)": 1.79}, "dipole_e_Å": 0.46}, {"state": "the path's end", "is": "a minimum", "energy_eV": -0.45, "lengths_Å": {"As81–Si49": 2.4, "H82–Si52": 1.49, "As81–H82": 2.64, "Si49–Si52": 4.18}, "bonded_neighbours_Å": {"Si49": "H73 1.50, Si48 2.35, Si41 2.36, As81 2.40", "Si52": "H82 1.49, H76 1.49, Si44 2.34, Si43 2.34", "As81": "H84 1.52, H83 1.52, Si49 2.40", "H82": "Si52 1.49"}, "loewdin_charges_e": {"Si49": 0.22, "Si52": 0.27, "As81": 0.02, "H82": -0.08, "mean of all atoms": 0.04}, "gap_eV": {"r²SCAN+rVV10": 1.74, "HSE06-D3(BJ)": 2.17}, "dipole_e_Å": 0.04}], "vibrations_at_its_top": {"method": "r²SCAN+rVV10, harmonic, with imaginary wavenumbers written as negative", "moving_atoms": "H4AsSi", "zero_point_energy_less_the_reactants_eV": 0.02, "wavenumbers_per_cm": [2290, 2115, 2095, 1963, 987, 846, 722, 643, 545, 451, 368, 351, 331, 208, 105, 66, 36, -640]}, "positions_Å": {"saddle 2": "Si41 4.17 6.78 13.70; Si43 4.08 1.45 13.77; Si44 6.71 4.08 13.76; Si48 1.37 3.99 13.69; Si49 2.56 5.58 14.91; Si52 5.21 2.96 15.16; H73 1.57 6.56 15.46; H76 6.10 2.06 15.98; As81 3.33 4.95 17.09; H82 4.79 4.56 17.01; H83 2.81 5.85 18.23; H84 2.75 3.64 17.50", "the path's end": "Si41 4.13 6.75 13.75; Si43 4.03 1.39 13.72; Si44 6.77 4.12 13.72; Si48 1.39 4.03 13.74; Si49 2.52 5.63 15.06; Si52 5.48 2.68 15.04; H73 1.49 6.70 15.21; H76 6.39 1.77 15.78; As81 3.12 5.13 17.32; H82 4.73 3.46 16.06; H83 1.81 5.73 17.80; H84 2.52 3.73 17.27"}}, {"sort": "exchange of its H with the face's Si–H", "equation": "Si–H* + AsH₃ → Si–AsH₂* + H₂", "reacting_bonds": {"where_the_path's_search_began": "at a SiH bonded to three Si, with that group's own hydrogen", "bonds_to_form": ["H79–H83", "As81–Si55"], "bonds_to_break": ["Si55–H79", "As81–H83"]}, "outcome": "One saddle was found on the path.", "values": [{"quantity": "barrier, from the bound molecule to the highest saddle", "eV": {"r²SCAN+rVV10": 2.03, "HSE06-D3(BJ)": 2.09, "optB88-vdW": 1.97, "rev-vdW-DF2": 1.9, "ωB97M-V": 2.46, "r²SCAN+rVV10 in VASP": 2.03}, "agreement": "The slab's 5 methods with dispersion span 0.56 eV, or 28% of r²SCAN+rVV10's value."}, {"quantity": "energy of the highest saddle, from the reactants apart", "eV": {"r²SCAN+rVV10": 1.84, "HSE06-D3(BJ)": 1.76, "optB88-vdW": 1.7, "rev-vdW-DF2": 1.7, "ωB97M-V": 2.19, "r²SCAN+rVV10 in VASP": 1.83}, "agreement": "The slab's 5 methods with dispersion agree on the sign, and span 0.49 eV, or 27% of r²SCAN+rVV10's value."}, {"quantity": "reaction energy with all the products on the surface, from the reactants apart", "eV": {"r²SCAN+rVV10": -0.42, "HSE06-D3(BJ)": -0.56, "optB88-vdW": -0.52, "rev-vdW-DF2": -0.47, "ωB97M-V": -0.4, "r²SCAN+rVV10 in VASP": -0.43}, "agreement": "The slab's 5 methods with dispersion agree on the sign, and span 0.16 eV, or 38% of r²SCAN+rVV10's value."}, {"quantity": "reaction energy with the by-product in the gas, from the reactants apart", "eV": {"r²SCAN+rVV10": -0.41, "HSE06-D3(BJ)": -0.52, "optB88-vdW": -0.48, "rev-vdW-DF2": -0.44, "ωB97M-V": -0.36, "r²SCAN+rVV10 in VASP": -0.41}, "agreement": "The slab's 5 methods with dispersion agree on the sign, and span 0.16 eV, or 39% of r²SCAN+rVV10's value."}, {"quantity": "desorption energy of the by-product, which includes the surface's relaxation afterwards, with no barrier searched for", "eV": {"r²SCAN+rVV10": 0.02, "HSE06-D3(BJ)": 0.04, "optB88-vdW": 0.04, "rev-vdW-DF2": 0.03, "ωB97M-V": 0.04, "r²SCAN+rVV10 in VASP": 0.02}, "agreement": "The slab's 5 methods with dispersion agree on the sign, and span 0.02 eV."}], "states": [{"state": "the saddle", "is": "a saddle", "energy_eV": 1.84, "lengths_Å": {"H79–H83": 0.99, "As81–Si55": 2.82, "Si55–H79": 1.79, "As81–H83": 1.78}, "angles_deg": {"Si55–H79–H83": 134, "As81–H83–H79": 107, "H79–Si55–As81": 54, "H83–As81–Si55": 63}, "imaginary_wavenumber_per_cm": 1072, "bonded_neighbours_Å": {"Si55": "H79 1.79, Si47 2.35, Si42 2.36, Si54 2.42, As81 2.82", "H79": "H83 0.99, Si55 1.79", "As81": "H82 1.52, H84 1.56, H83 1.78, Si55 2.82", "H83": "H79 0.99, As81 1.78"}, "loewdin_charges_e": {"Si55": 0.13, "H79": -0.04, "As81": 0.04, "H83": 0.09, "mean of all atoms": 0.04}, "gap_eV": {"r²SCAN+rVV10": 1.67, "HSE06-D3(BJ)": 2.11}, "dipole_e_Å": 0.05}, {"state": "the path's end", "is": "a minimum", "energy_eV": -0.42, "lengths_Å": {"H79–H83": 0.74, "As81–Si55": 2.39, "Si55–H79": 4.2, "As81–H83": 3.35}, "bonded_neighbours_Å": {"Si55": "Si42 2.35, Si47 2.36, Si54 2.41, As81 2.39", "H79": "H83 0.74", "As81": "H82 1.52, H84 1.52, Si55 2.39", "H83": "H79 0.74"}, "loewdin_charges_e": {"Si55": 0.11, "H79": 0.03, "As81": 0.02, "H83": 0.04, "mean of all atoms": 0.04}, "gap_eV": {"r²SCAN+rVV10": 1.68, "HSE06-D3(BJ)": 2.11}, "dipole_e_Å": 0.04}, {"state": "the surface after the step", "is": "a minimum", "lengths_Å": {"As81–Si55": 2.38}, "bonded_neighbours_Å": {"Si55": "Si42 2.36, Si47 2.36, Si54 2.41, As81 2.38", "As81": "H82 1.52, H84 1.52, Si55 2.38"}, "loewdin_charges_e": {"Si55": 0.11, "As81": 0.02, "mean of all atoms": 0.04}, "gap_eV": {"r²SCAN+rVV10": 1.69, "HSE06-D3(BJ)": 2.12}, "band_edges_from_the_vacuum_eV": {"r²SCAN+rVV10": {"highest_filled": -5.27, "lowest_empty": -3.58}, "HSE06-D3(BJ)": {"highest_filled": -5.51, "lowest_empty": -3.4}}, "dipole_e_Å": 0.02}]}], "rates": {"about": "Rates are by transition-state theory, from each named method's energies on r²SCAN+rVV10's structures, with a value for each temperature. The spread is the range of the methods' logarithms. rev-vdW-DF2 and optB88-vdW are close kin, so their agreement shows little. Gases are ideal, with their translation, rigid rotation, symmetry number and spin. Calculated vibrations are r²SCAN+rVV10's harmonic ones, of the whole molecule and of the surface's light atoms that it engages. A small imaginary one counts as real, and any under 50 cm⁻¹ is raised to that. Estimated vibrations come from a rule of ours, which turns a gas's rigid motions into soft vibrations and is fitted to calculated ones, so their prefactors are only typical ones. On 919 calculated states, most of them outside that fit, it misses the free energy's thermal part by 12% on average (about 13-fold in a rate at 280 °C), and by far more with bulky ligands, so it's shifted to match a like calculated state where there is one. Every site is taken to cover 0.2 nm², to match the calculated one, to ignore its neighbours and to trap each molecule that strikes it while it's empty. Desorption follows from that by detailed balance. “At once” marks a constant over kT/h, about 10¹³ s⁻¹, where this theory fails and no spread is given. A reaction's rate is how fast an unreacted site is converted for good, if that were its only reaction. A product can fall back until its by-product leaves, or until a further step uses it up, which is assumed to take a second. Only the time that a site spends unreacted is counted, so a rate can exceed that step's. The rate includes the wait for a molecule, so it can't exceed the collisions, and methods that all reach that limit may still differ on the barrier. Tunnelling, other conformers and a weakly bound molecule's free gliding are left out, so the spread isn't the whole error. These are single steps on an ideal face, and not rates of growth.", "celsius": [150, 250, 350, 450], "gas_pressure_Pa": 10, "log10_collisions_with_a_site_per_second": [4.5, 4.4, 4.4, 4.3], "the_whole_molecule": {"vibrations": "calculated", "entropy_of_adsorption_J_per_mol_K_at_250_C_and_1_bar": -120, "desorption": {"log10_rate_constant_per_second": {"r²SCAN+rVV10": ["at once", "at once", "at once", "at once"], "rev-vdW-DF2": ["at once", "at once", "at once", "at once"], "optB88-vdW": [12.7, 13.0, "at once", "at once"], "HSE06-D3(BJ)": [11.9, 12.4, 12.7, 12.9], "ωB97M-V": [12.5, 12.9, "at once", "at once"]}}, "log10_share_of_sites_taken_if_it_did_not_react": {"r²SCAN+rVV10": [-9.0, -9.2, -9.4, -9.5], "rev-vdW-DF2": [-8.9, -9.2, -9.4, -9.5], "optB88-vdW": [-8.2, -8.6, -8.9, -9.0], "HSE06-D3(BJ)": [-7.4, -8.0, -8.3, -8.6], "ωB97M-V": [-8.0, -8.5, -8.8, -8.9], "spread": [1.6, 1.2, 1.1, 0.9]}}, "reactions": [{"equation": "AsH₃ → AsH₂* + H*, opening one of the face's Si–Si bonds", "vibrations": "calculated", "over_its_transition_state_from_the_bound_molecule": {"log10_prefactor_per_second_at_250_C": 11.7, "arrhenius_activation_energy_eV_at_250_C": {"r²SCAN+rVV10": 1.75, "rev-vdW-DF2": 1.68, "optB88-vdW": 1.71, "HSE06-D3(BJ)": 1.68, "ωB97M-V": 1.96}, "log10_rate_constant_per_second": {"r²SCAN+rVV10": [-9.2, -5.2, -2.5, -0.5], "rev-vdW-DF2": [-8.3, -4.5, -1.9, 0.0], "optB88-vdW": [-8.7, -4.8, -2.1, -0.2], "HSE06-D3(BJ)": [-8.3, -4.4, -1.9, 0.0], "ωB97M-V": [-11.7, -7.2, -4.2, -2.0], "spread": [3.4, 2.8, 2.3, 2.0]}}, "log10_reverse_rate_constant_per_second": {"r²SCAN+rVV10": [-11.4, -6.8, -3.7, -1.4], "rev-vdW-DF2": [-10.3, -5.9, -3.0, -0.8], "optB88-vdW": [-11.3, -6.7, -3.6, -1.4], "HSE06-D3(BJ)": [-10.3, -6.0, -3.0, -0.8], "ωB97M-V": [-13.9, -8.8, -5.4, -2.9], "spread": [3.6, 2.9, 2.4, 2.1]}, "log10_chance_that_a_colliding_molecule_reacts_before_it_leaves": {"r²SCAN+rVV10": [-22.6, -18.8, -16.2, -14.3], "rev-vdW-DF2": [-21.7, -18.1, -15.6, -13.9], "optB88-vdW": [-21.3, -17.8, -15.4, -13.6], "HSE06-D3(BJ)": [-20.1, -16.8, -14.6, -12.9], "ωB97M-V": [-24.2, -20.1, -17.3, -15.3], "spread": [4.1, 3.3, 2.7, 2.4]}, "log10_rate_per_site_per_second_if_it_were_the_only_reaction": {"r²SCAN+rVV10": [-18.1, -14.4, -11.8, -10.0], "rev-vdW-DF2": [-17.2, -13.7, -11.3, -9.5], "optB88-vdW": [-16.9, -13.4, -11.0, -9.3], "HSE06-D3(BJ)": [-15.7, -12.4, -10.2, -8.6], "ωB97M-V": [-19.7, -15.7, -12.9, -10.9], "spread": [4.0, 3.3, 2.7, 2.3]}}, {"equation": "Si–H* + AsH₃ → Si–AsH₂* + H₂", "vibrations": "calculated and estimated", "over_its_transition_state_from_the_bound_molecule": {"log10_prefactor_per_second_at_250_C": 12.0, "log10_rate_constant_per_second": {"r²SCAN+rVV10": [-11.2, -6.7, -3.7, -1.5], "rev-vdW-DF2": [-9.6, -5.4, -2.6, -0.6], "optB88-vdW": [-10.4, -6.1, -3.2, -1.1], "HSE06-D3(BJ)": [-11.8, -7.2, -4.2, -1.9], "ωB97M-V": [-16.3, -10.9, -7.2, -4.5], "spread": [6.7, 5.5, 4.6, 3.9]}}, "log10_rate_per_site_per_second_if_it_were_the_only_reaction": {"r²SCAN+rVV10": [-20.1, -16.0, -13.1, -11.0], "rev-vdW-DF2": [-18.5, -14.6, -12.0, -10.1], "optB88-vdW": [-18.6, -14.7, -12.1, -10.1], "HSE06-D3(BJ)": [-19.2, -15.2, -12.5, -10.5], "ωB97M-V": [-24.3, -19.4, -16.0, -13.5], "spread": [5.8, 4.8, 4.0, 3.4]}}]}, "run_times": ["relaxations with a learned potential, and not DFT, 2 runs (84 atoms): 1 to 11 s each on one shared H100.", "anneals by molecular dynamics, and relaxations with a learned potential, and not DFT, 3 runs (82 to 84 atoms): 29 to 42 s each on one shared H100.", "search for poses with the learned potential PET-MAD-S 1.6.0 and D3 (84 atoms): 1,094 s on 16 vCPUs (AMD EPYC).", "r²SCAN+rVV10 relaxation in our DFT code, with the learned potential PET-MAD choosing the steps, 11 runs (80 to 84 atoms): 32 to 171 s each on 16 vCPUs (AMD EPYC, Intel Xeon).", "r²SCAN+rVV10 single point in our DFT code, with a search for lower electronic states, 14 runs (80 to 84 atoms): 46 to 173 s each on 16 vCPUs (AMD EPYC, Intel Xeon).", "r²SCAN+rVV10 relaxation of a molecule in our DFT code, with the learned potential PET-MAD choosing the steps, 2 runs (2 to 4 atoms): 43 to 185 s each on 8 vCPUs (Intel Xeon).", "r²SCAN+rVV10 single point of a molecule in our DFT code, with a search for lower electronic states, 2 runs (2 to 4 atoms): 16 to 82 s each on 8 vCPUs (AMD EPYC, Intel Xeon).", "search for the step's paths with the learned potential PET-MAD and D3(BJ), 2 runs (84 atoms): 1,521 to 4,094 s each on 16 vCPUs (AMD EPYC).", "first guesses at the step's saddles with the learned potential PET-MAD and D3(BJ), 2 runs (84 atoms): 201 to 359 s each on 16 vCPUs (AMD EPYC).", "searches for saddles and their ends with a learned potential, and not DFT, 6 runs (84 atoms): 17 to 204 s each on one shared H100.", "checks of the proposed structures with the learned potential PET-MAD and D3(BJ), 2 runs (84 atoms): 51 to 79 s each on 8 vCPUs (AMD EPYC).", "r²SCAN+rVV10 search for saddles and their ends in our DFT code, with the learned potential PET-MAD choosing the steps, 2 runs (84 atoms): 1,357 to 1,431 s each on 32 vCPUs (AMD EPYC, Intel Xeon).", "rev-vdW-DF2 single point of a molecule in our DFT code, with a search for lower electronic states, 2 runs (2 to 4 atoms): 10 to 46 s each on 8 vCPUs (AMD EPYC, Intel Xeon).", "optB88-vdW single point of a molecule in our DFT code, with a search for lower electronic states, 2 runs (2 to 4 atoms): 26 to 43 s each on 8 vCPUs (Intel Xeon).", "HSE06-D3(BJ) single point of a molecule in our DFT code, with a search for lower electronic states, 2 runs (2 to 4 atoms): 25 to 48 s each on 8 vCPUs (Intel Xeon).", "ωB97M-V single point of a molecule in our DFT code, with a search for lower electronic states, 2 runs (2 to 4 atoms): 26 to 79 s each on 8 vCPUs (AMD EPYC, Intel Xeon).", "rev-vdW-DF2 single point in our DFT code, with a search for lower electronic states, 2 runs (80 to 84 atoms): 33 to 45 s each on 16 vCPUs (AMD EPYC).", "optB88-vdW single point in our DFT code, with a search for lower electronic states, 2 runs (80 to 84 atoms): 29 to 41 s each on 16 vCPUs (AMD EPYC).", "HSE06-D3(BJ) single point in our DFT code, with a search for lower electronic states (80 atoms): 22 s on one H200.", "ωB97M-V single point in our DFT code, with a search for lower electronic states (80 atoms): 34 s on one H200.", "rev-vdW-DF2 single points on 4 structures in our DFT code, with a search for lower electronic states, 2 runs (84 atoms): 317 to 436 s each on 16 vCPUs (Intel Xeon).", "optB88-vdW single points on 4 structures in our DFT code, with a search for lower electronic states, 2 runs (84 atoms): 151 to 249 s each on 16 vCPUs (AMD EPYC, Intel Xeon).", "HSE06-D3(BJ) single points on 4 structures in our DFT code, with a search for lower electronic states, 2 runs (84 atoms): 1,135 to 2,002 s each on 16 vCPUs (AMD EPYC, Intel Xeon).", "ωB97M-V single points on 4 structures in our DFT code, with a search for lower electronic states, 2 runs (84 atoms): 6,531 to 10,010 s each on 16 vCPUs (Intel Xeon).", "r²SCAN+rVV10 force constants by finite differences in our DFT code, 7 runs (80 to 84 atoms): 83 to 801 s each on 16 vCPUs (AMD EPYC, Intel Xeon).", "r²SCAN+rVV10 force constants by finite differences in our DFT code (4 atoms): 244 s on 8 vCPUs (Intel Xeon).", "HSE06-D3(BJ) single point in our DFT code, with a search for lower electronic states (84 atoms): 527 s on 16 vCPUs (Intel Xeon).", "ωB97M-V single point in our DFT code, with a search for lower electronic states (84 atoms): 1,383 s on 16 vCPUs (Intel Xeon)."]}